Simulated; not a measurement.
{"film": "amorphous In–Ga–Zn oxide (In:Ga:Zn = 10:1:1)", "defect": "an oxygen vacancy", "method": "Plane-wave PAW DFT in VASP 6.6.1, with the potentials In_d, Ga_d_GW, Zn, O and H, at 450 eV, in a periodic amorphous cell of about 72 metal atoms, made self-consistent at the one k-point (¼, ¼, ¼). Each run begins with a rough one in PBEsol, which in a charged cell gives a BRMIX warning, as it starts from neutral atoms. Every run is a single point at a structure that r²SCAN relaxed in our DFT code, in a cell that a learned potential had quenched. A defect's structure is a minimum from a search about one site. It needn't be the lowest there, nor its charge the stable one. The cell has one defect for about 100 O, and a uniform background cancels any charge. Its O are matched to the perfect film's by the least movement, which also names any vacant site, and a distance from the defect is from the nearest of that site and its H. r²SCAN and LAK are meta-GGAs, and HSE06 is a screened hybrid. A shift is a core electron's binding energy, as XPS sees it, less its element's mean in the perfect cell. An initial-state shift has no hole, and is that of the depth of r²SCAN's 1s level, for the metals too. A shift with the hole comes from the cost in total energy of taking an electron from one atom's O 1s, In 3d, Ga 2p or Zn 2p shell and out of the cell, while the valence electrons relax, without spin, and the atoms and the other core electrons are held. That cost less the 1s level's depth is set against its mean over eight O, or two atoms of that metal, drawn at random from the perfect cell, and the difference is added to the initial-state shift. A defect's cell is aligned with the perfect one on the levels of the half of the atoms that lie furthest from the defect. The atoms described are any hydroxyl's O, the nearest metal to any H on metal and, where electrons are trapped, the nearby metal or pair of metals whose spheres gain most s electrons in r²SCAN. Beside an H, those must also match the metals that hold the electrons in our DFT code. If that leaves no O or no metal, the most changed one is added, which is that within 4 Å whose 1s level the defect moves most, up or down. In, Ga and Zn count as bonded to O within 2.65, 2.35 and 2.5 Å, and to H within 2.45, 2.2 and 2.25, and H to O within 1.3.", "film's_making": "The film is modelled by 7 cubic, periodic and stoichiometric cells of 177 atoms, with no surface and no hydrogen of their own. A learned potential cooled each from a melt, at 30 K/ps from 1,900 to 700 K, at no pressure. Most compositions were cooled more slowly, but those like this one then tend to crystallise. 1 more of this film's cells was dropped for beginning to crystallise. r²SCAN relaxed the cells to zero pressure, though a cube keeps a shear stress of about 1 GPa, and aged them: it put a vacancy (neutral, and +2) or a proton at each O, or a hydride beside each metal atom, relaxed, undid that and relaxed again, and kept any form that was over 0.04 eV lower with no O–O or metal–metal bond. A wider search can still find lower ones. A sputtered or ALD film isn't made so, and its structure may differ.", "known_errors": "An initial-state shift can have the wrong sign beside a defect: in our first 450 or so defects, r²SCAN's hole added 0.4 to 1.0 eV at a hydroxyl, and took 0.3 to 1.0 eV from a metal with trapped electrons, 0.2 ± 0.1 from a hydride's metal and 0.1 ± 0.2 from an O beside a vacancy. Beside a charged defect that was alone, with no free carriers, the shifts would be roughly 0.2 eV higher for each positive charge and lower for each negative one, which can be 100% of them, and that isn't added. The few drawn atoms leave the zero of the shifts with a hole unsure by about 0.04 eV, or 8% of a shift of 0.5 eV. In five defects' cells, a cutoff of 600 eV or four k-points moved r²SCAN's shifts by at most 0.01 eV, or 2% of their mean size. Between gases, such shifts were within about 5% of those of PySCF with all electrons, though each metal had only two or three gases. No larger cell was tried, and no second code has repeated a film.", "lab_check": "Against hydroxyls' measured O 1s shifts in eight crystalline hydroxides and oxyhydroxides, r²SCAN's were 14% (0.16 eV) off on average, mostly too small, which passes our bar of 25%. LAK's and HSE06's were 12% off. In amorphous InGaZnO₄, ZnGa₂O₄ and ZnAl₂O₄, seven separations of O 1s from a metal's line, less the same in that metal's own oxide, were 92% (0.23 eV) off in r²SCAN, which misses that bar, though the sources themselves scatter by 0.1 to 0.3 eV. The shifts of metal–metal bonds in GaSe and InSe had the right sign and were 33% too small, but are too few for a test. No shift at a vacancy or a hydride was checked.", "series": "XPS shifts: oxygen vacancies in amorphous In–Ga–Zn oxide (In:Ga:Zn = 10:1:1)", "cell": {"name": "cell 6, site 125", "atoms_with_no_defect": "In60 Ga6 Zn6 O105", "side_Å": 13.31, "film's_density_g/cm³": 6.57}, "charge": "+2", "metals_about_the_vacant_site_in_the_perfect_film": "In4", "atoms_within_4_Å_of_the_defect_or_described_below,_by_their_numbers_in_this_cell,_xyz_in_Å": "the vacant site: 0.00 0.00 0.00; O 160: -1.02 0.75 1.04; O 100: -0.28 -0.53 -1.83; In 52: 1.17 1.13 1.26; In 6: -2.00 0.39 -0.85; In 22: 0.18 -2.35 0.67; O 152: 1.12 -0.93 2.00; O 95: 2.27 0.87 -0.59; In 41: 1.78 -0.72 -1.90; In 10: -0.76 -0.37 2.85; O 161: 1.66 -2.49 -0.77; O 77: -1.68 -2.08 1.89; O 126: 1.03 3.15 0.55; O 175: -2.75 -1.51 -1.33; O 135: -2.45 2.53 -0.68; O 115: 0.39 1.42 3.34; In 48: 2.11 2.93 -1.37; In 24: -0.91 3.80 -0.06; O 89: -2.46 0.78 -3.00; In 49: -1.62 -1.33 -3.36; O 119: 3.13 1.16 2.17; O 148: -3.96 0.39 0.29", "about_this_form": ["The film doesn't go back once this defect is undone, so its changes include a lasting rearrangement."], "atoms": [{"line": "O 1s of atom 100", "is": "the most changed O within 4 Å", "neighbours_(and_how_many_O_each_metal_has)": "In at 2.07 Å (5 O), In at 2.18 Å (6 O), In at 2.18 Å (6 O)", "from_the_defect_Å": 1.93, "in_the_perfect_film": "Zn at 2.05 Å (4 O), In at 2.07 Å (5 O), In at 2.22 Å (6 O), In at 2.40 Å (6 O)", "moved_from_there_Å": 1.34, "initial-state_shift_in_r²SCAN_eV": -0.36, "of_which_the_change_from_the_perfect_film_eV": -0.46, "shift_with_the_hole_eV": {"r²SCAN": -0.5, "LAK": -0.48, "HSE06": -0.55}}, {"line": "In 3d of atom 49", "is": "the most changed metal within 4 Å", "neighbours": "O at 2.12, 2.14, 2.15, 2.18, 2.30 and 2.33 Å; nearest metal Zn at 2.93 Å", "from_the_defect_Å": 3.96, "in_the_perfect_film": "O at 2.12, 2.16, 2.16, 2.22, 2.23 and 2.50 Å; nearest metal Zn at 2.91 Å", "moved_from_there_Å": 0.28, "initial-state_shift_in_r²SCAN_eV": -0.23, "of_which_the_change_from_the_perfect_film_eV": -0.33, "shift_with_the_hole_eV": {"r²SCAN": -0.19, "LAK": -0.2, "HSE06": -0.22}}], "other_atoms_within_4_Å": {"columns": "the atom (and its neighbours), its distance from the defect in Å, its initial-state shift in r²SCAN, and the change in that from the perfect film, in eV", "rows": ["O 160 (In4) 1.64 0.23 -0.07", "In 52 (6 O) 2.06 0.30 0.11", "In 6 (6 O, was 5 O) 2.20 -0.17 -0.13", "In 22 (5 O) 2.45 0.05 0.07", "O 152 (In4) 2.47 0.47 0.24", "O 95 (In4) 2.50 0.55 0.31", "In 41 (5 O) 2.70 -0.12 -0.22", "In 10 (5 O) 2.97 0.62 0.27", "O 161 (In3Zn) 3.09 0.11 -0.34", "O 77 (In4) 3.27 0.20 0.16", "O 126 (In4) 3.35 0.82 0.32", "O 175 (In4) 3.41 -0.38 -0.41", "O 135 (In3Ga) 3.59 0.01 -0.25", "O 115 (In3Ga) 3.65 0.58 0.13", "In 48 (6 O) 3.86 0.11 0.18", "In 24 (5 O) 3.91 0.11 -0.06", "O 89 (In3Zn) 3.96 -0.04 0.42", "O 119 (In3Zn) 3.98 0.43 0.08", "O 148 (In4) 3.99 -0.33 0.08"]}, "initial-state_shifts_in_r²SCAN_of_the_cell's_104_O": {"mean_change_from_the_perfect_film_of_the_13_within_4_Å_eV": 0.02, "greatest_eV": {"here": 0.97, "at_the_same_sites_in_the_perfect_film": 0.9}, "number_over_+0.8_eV": {"here": 3, "at_the_same_sites_in_the_perfect_film": 1}}, "rough_addition_to_the_shifts_beside_the_defect_if_it_were_alone,_with_no_background_or_free_carriers,_as_a_point_charge_in_the_film's_calculated_static_permittivity_eV": 0.34, "mean_seconds_for_one_hole_on_16_vCPUs,_with_the_last_two_starting_from_r²SCAN's_orbitals": {"the start in PBEsol": 191, "r²SCAN": 307, "LAK": 334, "HSE06": 1820}, "run_times": ["r²SCAN ground state, with core levels and field gradients, in VASP, 2 runs (176 to 177 atoms): 793 to 828 s each on 16 vCPUs (AMD EPYC).", "single points with a core hole in r²SCAN, then LAK, then HSE06, in VASP, 2 runs (176 atoms): 2,572 to 2,734 s each on 16 vCPUs (Intel Xeon).", "LAK ground state, with core levels and field gradients, in VASP (176 atoms): 693 s on 16 vCPUs (AMD EPYC).", "HSE06 ground state, with core levels and field gradients, in VASP (176 atoms): 3,260 s on 16 vCPUs (AMD EPYC)."]}